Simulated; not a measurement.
{"film": "RuAl", "face": "RuAl(110)", "precursor": "Ru(C6H6)(chd)", "co_reactants": ["AlH(CH3)2"], "abbreviations": {"chd": "1,3-cyclohexadiene, C6H8", "C6H6": "benzene, C6H6"}, "about": "A calculated cycle of thermal atomic layer deposition (ALD), in growth on one face of the film itself, so it says nothing of nucleation on another material. Its values are calculated, and use a measurement only where they say so. The precursor and the process may never have been tried, and volatility wasn't calculated. * marks an adsorbed species, (g) a gas and (s) a solid. Formulas show which atoms are joined, and no multiple bonds.", "caveat": "In rev-vdW-DF2's tests of this slab with Cl, CO and an adatom, a finer k-mesh than the energies' moved an energy of adsorption by up to 0.007 eV (0.4%), a wider cell (where the site was the same) by 0.01 eV (0.6%), and more held layers by 0.05 eV (2.7%), where the percentages are of those energies' mean size. The clean slab has no moment in rev-vdW-DF2, but r²SCAN+rVV10 has a magnetic state that is 1 meV an atom lower, which isn't used.", "series": ["Thermal ALD on RuAl(110) with AlH(CH3)2, in which the metal's precursor changes", "Thermal ALD on RuAl(110) from Ru(C6H6)(chd), in which the co-reactant changes", "Thermal ALD from Ru(C6H6)(chd) and AlH(CH3)2, in which the film or its face changes"], "conditions": "Ru(C6H6)(chd) at 10 Pa for 2 s, then AlH(CH3)2 at 100 Pa for 10 s, each followed by 5 s in vacuum. Single AlH(CH3)2 units are in equilibrium with larger molecules, which are taken to land as such units with no barrier.", "method": {"slab": "The slab was cut from the crystal at rev-vdW-DF2's lattice (a = 2.993 Å), and is 6.3 Å thick, with its lowest 50% of atoms held and Al and Ru outermost. In rev-vdW-DF2 its surface energy is 42% above that of the lowest face that was tried, (100), at chemical potentials midway between those of the film's equilibria with its two neighbouring solids.", "dft": "Plane-wave PAW DFT in our DFT code. Each adsorbed fragment and each step was calculated alone on a slab about 11 to 14 Å wide. Learned potentials proposed poses and paths, and rev-vdW-DF2 gave the structures and the adsorbates' harmonic vibrations. r²SCAN+rVV10, optB88-vdW and RPBE are single points on those. optB88-vdW is close kin to rev-vdW-DF2, so their agreement shows little. RPBE has no dispersion, and can leave a molecule unbound on those structures, which acts as a false barrier to its landing, so its kinetics means little for bulky precursors.", "network": "The steps were listed by rule: the loss of each ligand, the scissions of small fragments, chosen transfers of H and of ligands, and the ways to volatile products. A step outside that list may be faster. A metal complex or silane that any of our cycles doses is taken only in the pose in which it lands, even where a step makes it on the face. Some have a form that is lower by 0.2 to about 2 eV, so such a step can be far too slow. A larger ligand breaks down only by the one or two routes that a rough search with the learned potential PET-MAD found easiest, and takes H in one order. That choice matters: for one Ru precursor, adding other cycles' carbon fragments cut the growth 7 to 600 times, and the precursor's own deposition thousands of times. The co-reactant by itself runs on all this cycle's steps, which depend on the precursor's ligands, so its own deposit, and whether growth counts as self-limited, can differ greatly between cycles on one face.", "rates": "Harmonic transition-state theory, on the adsorbates' own modes less a saddle's lowest, with those under 50 cm⁻¹ raised to that, and ideal gases with their full entropy. There's no tunnelling, and equivalent paths count once. Diffusion and a molecule's landing in its adsorbed state are assumed to have no barrier. An atom joins or leaves a solid, with no barrier, as a bare adatom. On a flat face a lone one usually lies well above the solid, so the last ligand may leave more easily at a real step or island. A metal atom can also do so with one of the face's O, as at a kink, and in a further run with one halogen. Either can give etching, which may or may not be real. Where DFT's layers of a compound film's own elements, or of Al or Zn, gather into islands, atoms also pass straight between those and the solids, which can speed etching as well as growth, though a step's values are a lone adatom's. Other atoms first have to leave theirs.", "simulation": "Our own mean-field rate equations, with 15 sites a nm² and nothing fitted to measurements, ran from the clean face for up to 100 cycles. Residues can go on building up for thousands, so even a growth that isn't marked as still changing may later fall, or stop. By-products never return, one with a metal, Si or B but no C or H leaves no faster than its vapour pressure in that functional allows (where it isn't also a reactant, and the calculated solids and 100 Pa of O2 can make it up; RPBE's is often many powers of ten above the others', and can give false etching), and the face keeps its structure. In a cycle, residues stay on top and block the face, and a solid that their chemical potentials favour is only noted. The precursor was also run by itself, on the steps that all its cycles on this face share, and once more with its metal's carbides, nitrides, oxides and phosphides free to grow and one atomic layer of the film within reach. Any carbon of its own can also become graphite, with no barrier, in a third such run, and in no other. In those three its own O, and its N except on a nitride, are crowded as its other fragments are. No other solid has a surface of its own, so the model can miss the growth of an oxide that ends a real window. The cycles ended sooner only where they repeated exactly, or were very slow to integrate. Any others are marked as still changing if their deposit varied by over 5% plus 0.005 atoms a nm² in the last 30, unless they swing. A swing's mean can depend on the time steps. The metal and each calculated compound of the film's two elements can grow, with no barrier to nucleation or to mixing, though a bare metal atom reaches a compound only through its pure solid, and one atomic layer of the earlier film can react in each cycle, or in the whole of a reactant's run by itself. Many windows rest on that depth. Bare foreign adatoms that are under 1e-20 a site name no solid, unless the face also holds islands of them, or bare carbon chains.", "crowding": "A fragment's binding weakens as in DFT's layers of it, or of one with the same two or more atoms other than H, and steeply beyond the densest, which a small cell can make too sharp for a large ligand. Any other, and NH3, is raised by the layer's spreading pressure times its van der Waals footprint, and if it's volatile by at most its binding. Any attraction in DFT's layers is left out, unless single atoms gather into islands. A gas with a calculated vapour pressure counts as volatile above 1e-4 Pa, a sharp switch that can itself start or stop the growth. Only this cycle's own layers lend their curves, so another cycle on this face may crowd the same fragment differently. A molecule that may lie on top of the layer takes almost no room, so one that evaporates slowly can pile up past a layer. A metal complex's saddle is raised as its reactants are, and any other by the mean of its two sides. There are no hydrogen bonds between unlike species, so NH3 and H2O are hindered too much. In 5678 of our rev-vdW-DF2 calculations of a fragment or a saddle in a layer of another, made after this rule was chosen, the mean rise was 0.52 eV, and 0.80 eV by this rule, whose mean error was 0.50 eV (77% of the rises' mean size). 40% of those layers were of O, CO, Cl or F, and 75% on pure metals. A full layer can jam, since a step's products need their whole size in it, which can give a false lack of growth. Growth can be very sensitive to those sizes: making one residue 7% smaller cut one cycle's a hundredfold, and giving fragments that differ only in H their own sizes, in place of one, moved some onsets by over 200 K, in several functionals alike. The model also assumes that H crowds only H, that bare metal atoms crowd only each other, that a co-reactant's own O, N, halogen, Si, B, Al or Zn species crowd only each other (but for O beside a halide or oxide precursor), and that all the rest crowd each other. In DFT's layers those groups do crowd each other. The assumption stands in for a real layer's defects and for reactions on top of it, so the groups' amounts can add up to more than a real face holds. One further run has a single group. Where a layer was calculated in two cells, and its lone fragment binds more strongly in the wider one than in the narrower, that gain is left out, as is any smaller repulsion."}, "checks_against_measurements": ["This model missed our pass mark against published processes (70% of each outcome right, and temperatures within 50 K, better than guessing their median and 75% in order). So did an earlier version, whose cases guided its changes. It ran at its own doses, on flat faces, and is fitted to no case, but wasn't built blind to any. Growth counted, self-limited or not, at any temperature that the paper tried, unless one foreign solid stayed favoured. The figures are rev-vdW-DF2's. Its new cases are too few for a pass. Of 6 processes that grew the metal, it grew it in 3, but all of those are just old cases with one more dose. In 6 that grew an oxide or a nitride, it grew no metal, but nothing else either. For 7 precursors, its temperatures of decomposition were a mean 219 K from the published ones (42% of the absolute temperature; +162 K with its sign), or 120 K (23%; +40 K) if their carbon can become graphite, against 85 K for guessing their median. Many of the published ones are only upper bounds, and one is disputed. On the old cases, which are no test of the changes, it grew the metal in 19 of the 24 that did (RPBE in 4, and rev-vdW-DF2 in 2 if every adsorbate crowds every other), and wrongly in 3 of the 11 that didn't. It was off by 78 K (16%; +58 K) in 18 lowest reported temperatures of growth, against 47 K for guessing, and by 267 K (50%; +255 K) in 8 of decomposition, or 126 K (24%; +37 K) with graphite, against 86 K. Temperatures outside 50 to 650 °C count as those ends, and without graphite 9 of the 15 precursors didn't decompose below 650 °C. Most of the processes that grew the metal burn the ligands of Ru, Rh or Ir, and none confirms the model's growth from a chloride, or of a silicide or an aluminide.", "The model also missed our pass mark on published processes for Co, Cu, Ni, Pt, W and four nitrides, with no silicide or aluminide among them. They were listed beforehand, but the model was then changed after runs on closely related cycles, and a few weren't calculated. In rev-vdW-DF2 it grew the metal in 13 of 15 that did (7 if every adsorbate crowds every other, and 4 in RPBE), though two of those were only a Cu precursor's own decomposition. The count stayed at 13 until more of nitrogen's steps were added, which made it 14, but that came after these results had been seen, so the gain is no test. It grew the metal in just 2 of 12 more that had been set aside as poorer tests. It grew a conducting nitride in 2 of 10 that did, and only from 450 °C. Of 28 that gave an oxide, another nitride or nothing, it wrongly grew the conductor in 11 (4 with that crowding), and nothing in 14. With O₂ or O₃ as the only co-reactant, all 12 processes of Co, Cu, Ni and W really gave oxides, but it gave the metal in 7. It was off by a mean 122 K (23% of the absolute temperature; +89 K with its sign) in 11 lowest reported temperatures of growth, most of all on the nitrides, against 79 K for guessing their median. In 11 temperatures of decomposition, many only bounds and none on Cu or Ni, it was off by 264 K (51%; +264 K), or 135 K (26%; +84 K) with graphite, against 66 K. Those figures count as 650 °C the 2 that didn't grow below that, and the 7 that didn't decompose (1 with graphite).", "Against the tabulated enthalpies of 26 whole reactions of 12 precursors (halides, carbonyls and RuO₄), for each molecule of precursor, the mean absolute error was 1.57 eV (47% of the mean size) in rev-vdW-DF2, 1.59 (47%) in r²SCAN+rVV10, 1.94 (57%) in optB88-vdW and 1.76 (52%) in RPBE. Every one was too far uphill in every method, so the methods' spread doesn't show this error. VASP repeated three of them in all but RPBE, and was a further 0.05 to 0.36 eV uphill (2% to 13% of the error). In rev-vdW-DF2, 93 differences between them of over 0.3 eV (5.1 on average) were 15% off, and 95% had the right sign. So rev-vdW-DF2 missed our pass mark (0.5 eV and 15%). For 3 that burn two precursors' ligands, the mean absolute error was 5.53 eV (8.9% of the mean size) in rev-vdW-DF2, 4.46 (7.1%) in r²SCAN+rVV10, 5.67 (9.1%) in optB88-vdW and 4.88 (7.8%) in RPBE. So rev-vdW-DF2 missed our pass mark (the same).", "Against 15 barriers of small molecules on Ru, Rh, Ir and NiAl, derived from measurements (three are those of functionals that match molecular beams, one of them RPBE), the mean absolute error was 0.41 eV (46% of the mean size) in rev-vdW-DF2, 0.50 (55%) in r²SCAN+rVV10, 0.35 (39%) in optB88-vdW and 0.16 (18%) in RPBE. On average rev-vdW-DF2 put the 7 from the gas 0.56 eV (77%) too low, the 5 splittings on the surface 0.29 eV (31%) too low and the 3 recombinations 0.28 eV (22%) too high. In rev-vdW-DF2, 29 differences between them of over 0.2 eV (0.87 on average) were 58% off, and 86% had the right sign. So rev-vdW-DF2 missed our pass mark (0.2 eV and 25%, with differences under 50% off and 85% right in sign). RPBE met it. Trends between faces are barely tested. No measured case had a halogen, a precursor or a large ligand, or was on Mo or a silicide.", "Against 9 binding energies of H, O and small molecules on Ru, Rh and Ir, derived from measurements, the mean absolute error was 0.33 eV (29% of the mean size) in rev-vdW-DF2, 0.49 (43%) in r²SCAN+rVV10, 0.33 (29%) in optB88-vdW and 0.29 (25%) in RPBE. In rev-vdW-DF2, all of them were too strong. RPBE's error is mostly that of NH₃ and two alkanes, which it binds too weakly or not at all. In rev-vdW-DF2, 7 differences between them of over 0.2 eV (0.61 on average) were 25% off, and 100% had the right sign. So rev-vdW-DF2 missed our pass mark (0.2 eV and 25%, with differences under 50% off and 85% right in sign). Trends between faces are barely tested. No measured case had a halogen, a precursor or a large ligand, or was on Mo or a compound."], "this_network": {"fragments": 59, "steps": {"with a saddle": 71, "with no saddle on their lowest proposed path": 3, "with an estimated top": 3}, "layers": 11}, "how_steps_are_given": "Each functional's list is the reaction energy and the barrier (electronic, in eV), and log10 of the rate constant per second at 200, 300 and 400 °C. All are for the bare face, and count from reactants that lie apart, so crowding changes them. A rate is the constant times each reactant's coverage, and a landing's is for one site at its dose's pressure. The bonds and the prefactor are rev-vdW-DF2's, and the prefactor goes with the electronic barrier at 300 °C. The lists of fastest steps rank only scissions, chosen transfers and desorption, and not additions or most other reverse steps, which may be faster.", "cycle": {"simulation": "rev-vdW-DF2's at 400 °C", "outcome": "no growth of RuAl, with solid C favoured", "route": "A closed route for one unit of film, which doesn't run at any useful rate. It's pieced together from the commonest steps in any of that simulation's cycles, with a preference for taking up a co-reactant and for ordinary by-products.", "net": {"reaction": "Ru(C6H6)(chd)(g) + AlH(CH3)2(g) → RuAl(s) + 2 C6H6(g) + 1/2 H2(g) + 2 CH4(g)", "electronic energy, and free energy at 200, 300 and 400 °C with each gas at 1 bar, in eV": {"rev-vdW-DF2": [-4.09, -5.4, -5.67, -5.93], "r²SCAN+rVV10": [-4.24, -5.56, -5.82, -6.08], "optB88-vdW": [-4.08, -5.4, -5.67, -5.93], "RPBE": [-4.42, -5.73, -6.0, -6.26]}, "agreement": "The functionals agree on the sign at 300 °C, where they differ by up to 0.33 eV, or 6% of its mean size.", "by_other_methods": {"about": "Enthalpy at 298 K, partly from measurement. The gases and the solid's free atoms are in each method, in Gaussians, with rev-vdW-DF2's vibrations. The atoms condense by their elements' measured enthalpies of sublimation (CRC Handbook, 2000), and a compound forms from its elements in rev-vdW-DF2. It has no spin–orbit coupling, whose lowering of a heavy atom would put deposition further downhill. No rate or simulation uses it. Against the tabulated enthalpies of 12 reductions of gaseous halides and oxides by H₂, the mean absolute error was 0.46 eV (20% of the mean size) in ωB97M-V, 0.55 (23%) in ωB97M(2) and 0.35 (15%) in CCSD(T). So ωB97M-V missed our pass mark (0.5 eV and 15%). On the 26 reactions by which the slabs' methods were checked, the mean absolute error was 0.72 eV (21% of the mean size) in ωB97M-V, 0.85 (25%) in ωB97M(2) and 0.32 (9.4%) in CCSD(T). On the 3 that burn ligands, the mean absolute error was 1.68 eV (2.7% of the mean size) in ωB97M-V, 1.68 (2.7%) in ωB97M(2) and 0.32 (2.1%) in CCSD(T) (on the 1 that gave a value). No scored case had Rh or Ir.", "enthalpy_at_25_°C_eV": {"CCSD(T)": -3.68, "ωB97M-V": -4.2, "ωB97M(2)": -3.29}}}, "doses": [{"dose": "Ru(C6H6)(chd)", "sum": "Ru(C6H6)(chd)(g) + Al* + CCHCHCC* → RuAl(s) + 2 C6H6(g) + CCHCHCHC* + 1/2 H2(g)", "steps": [{"step": "Ru(C6H6)(chd)(g) → Ru(C6H6)(chd)*", "rev-vdW-DF2": [-1.12, 0.0, 3.7, 3.7, 3.6], "r²SCAN+rVV10": [-1.27, 0.0, 3.7, 3.7, 3.6], "optB88-vdW": [-1.08, 0.0, 3.7, 3.7, 3.6], "RPBE": [0.39, 0.39, -5.3, -4.4, -3.7]}, {"step": "Ru(C6H6)(chd)* → Ru(cyclo[CCHCHCHCHCH])(chd)* + H*", "rev-vdW-DF2": [-2.45, 0.26, 11.3, 11.4, 11.6], "r²SCAN+rVV10": [-2.77, 0.2, 12.0, 12.0, 12.1], "optB88-vdW": [-2.34, 0.26, 11.3, 11.5, 11.6], "RPBE": [-1.54, 0.43, 9.5, 10.0, 10.3], "bonds_at_the_saddle": "C–H 1.53 Å", "log10_prefactor": 13.8}, {"step": "Ru(cyclo[CCHCHCHCHCH])(chd)* → Ru(chd)* + cyclo[CCHCHCHCHCH]*", "rev-vdW-DF2": [0.4, -0.8, 1.6, 3.3], "r²SCAN+rVV10": [0.39, 1.37, -1.5, 1.0, 2.8], "optB88-vdW": [0.45, 1.29, -0.7, 1.7, 3.4], "RPBE": [0.32, 1.21, 0.2, 2.4, 4.0], "bonds_at_the_saddle": "Ru–C 3.21 Å", "log10_prefactor": 13.1}, {"step": "Ru(chd)* → Ru(cyclo[CH2CHCHCHCHCH])* + H*", "rev-vdW-DF2": [-0.61, 9.7, 10.3, 10.7], "r²SCAN+rVV10": [-0.76, 0.4, 9.8, 10.4, 10.7], "optB88-vdW": [-0.44, 0.5, 8.8, 9.5, 10.1], "RPBE": [-0.02, 0.42, 9.6, 10.2, 10.6], "bonds_at_the_saddle": "C–H 1.48 Å", "log10_prefactor": 13.9}, {"step": "Ru(cyclo[CH2CHCHCHCHCH])* → Ru* + cyclo[CH2CHCHCHCHCH]*", "note": "Its top is the highest of several saddles. In DFT further bonds parted beyond its top.", "rev-vdW-DF2": [0.38, 1.27, 0.8, 3.0, 4.5], "r²SCAN+rVV10": [0.4, 2.7, 4.3], "optB88-vdW": [0.38, 0.5, 2.7, 4.3], "RPBE": [0.34, 1.34, 0.0, 2.3, 4.0], "bonds_at_the_saddle": "Ru–C 2.59 Å", "log10_prefactor": 14.1}, {"step": "cyclo[CH2CHCHCHCHCH]* → C6H6* + H*", "rev-vdW-DF2": [-0.47, 0.63, 8.2, 9.1, 9.8], "r²SCAN+rVV10": [-0.67, 0.65, 8.0, 8.9, 9.6], "optB88-vdW": [-0.39, 0.67, 7.7, 8.7, 9.4], "RPBE": [-0.36, 0.72, 7.2, 8.3, 9.1], "bonds_at_the_saddle": "C–H 1.56 Å", "log10_prefactor": 14.6}, {"step": "cyclo[CCHCHCHCHCH]* + H* → C6H6*", "rev-vdW-DF2": [-0.11, 0.54, 7.5, 8.5, 9.2], "r²SCAN+rVV10": [-0.06, 0.65, 6.4, 7.6, 8.4], "optB88-vdW": [-0.19, 0.55, 7.4, 8.5, 9.2], "RPBE": [-0.29, 0.56, 7.3, 8.4, 9.1], "bonds_at_the_saddle": "C–H 1.68 Å", "log10_prefactor": 13.3}, {"step": "C6H6* → C6H6(g)", "times": "2", "rev-vdW-DF2": [1.59, 1.59, 0.5, 3.4, 5.4], "r²SCAN+rVV10": [1.92, 1.92, -3.0, 0.5, 3.0], "optB88-vdW": [1.35, 1.35, 3.1, 5.5, 7.2], "RPBE": [0.09, 0.09, 13.0, 13.1, 13.1], "log10_prefactor": 17.4}, {"step": "CCHCHCC* + H* → CCHCHCHC*", "rev-vdW-DF2": [-0.33, 0.96, 3.2, 5.0, 6.3], "r²SCAN+rVV10": [-0.19, 0.99, 2.9, 4.7, 6.0], "optB88-vdW": [-0.42, 1.0, 2.8, 4.6, 6.0], "RPBE": [-0.56, 0.94, 3.4, 5.2, 6.4], "bonds_at_the_saddle": "C–H 1.53 Å", "log10_prefactor": 13.4}, {"step": "2 H* → H2*", "times": "1/2", "rev-vdW-DF2": [0.52, 0.54, 7.8, 8.9, 9.7], "r²SCAN+rVV10": [0.66, 0.67, 6.3, 7.7, 8.7], "optB88-vdW": [0.5, 0.53, 8.0, 9.1, 9.9], "RPBE": [0.49, 0.51, 8.1, 9.2, 10.0], "bonds_at_the_saddle": "H–H 1.18 Å", "log10_prefactor": 13.7}, {"step": "H2* → H2(g)", "times": "1/2", "rev-vdW-DF2": [0.78, 0.78, 6.4, 7.8, 8.7], "r²SCAN+rVV10": [0.94, 0.94, 4.7, 6.4, 7.5], "optB88-vdW": [0.69, 0.69, 7.4, 8.6, 9.4], "RPBE": [0.56, 0.56, 8.7, 9.7, 10.4], "log10_prefactor": 14.7}, {"step": "Ru* → Ru(s)", "reaction_energy_eV": {"rev-vdW-DF2": -1.53, "r²SCAN+rVV10": -1.58, "optB88-vdW": -1.46, "RPBE": -1.42}}, {"step": "Ru(s) + Al* → RuAl(s)", "reaction_energy_eV": {"rev-vdW-DF2": -0.38, "r²SCAN+rVV10": -0.54, "optB88-vdW": -0.37, "RPBE": -0.63}}]}, {"dose": "AlH(CH3)2", "sum": "AlH(CH3)2(g) + CCHCHCHC* → Al* + CCHCHCC* + 2 CH4(g)", "steps": [{"step": "AlH(CH3)2(g) → AlH(CH3)2*", "rev-vdW-DF2": [-2.81, 0.0, 3.7, 4.8, 4.9], "r²SCAN+rVV10": [-3.19, 0.0, 2.7, 4.1, 4.8], "optB88-vdW": [-2.68, 0.0, 3.6, 4.7, 4.9], "RPBE": [-1.97, 0.0, 4.6, 5.0, 4.9]}, {"step": "AlH(CH3)2* → Al(CH3)2* + H*", "rev-vdW-DF2": [-0.1, 0.3, 11.8, 12.3, 12.6], "r²SCAN+rVV10": [-0.13, 10.6, 11.3, 11.8], "optB88-vdW": [-0.07, 0.24, 12.3, 12.7, 13.0], "RPBE": [-0.05, 0.23, 12.5, 12.9, 13.1], "bonds_at_the_saddle": "Al–H 2.46 Å", "log10_prefactor": 14.9}, {"step": "CCHCHCHC* → CCHCHCC* + H*", "rev-vdW-DF2": [0.33, 1.29, 1.2, 3.3, 4.8], "r²SCAN+rVV10": [0.19, 1.18, 2.3, 4.2, 5.6], "optB88-vdW": [0.42, 1.42, -0.3, 2.1, 3.8], "RPBE": [0.56, 1.5, -1.1, 1.4, 3.2], "bonds_at_the_saddle": "C–H 1.53 Å", "log10_prefactor": 14.6}, {"step": "Al(CH3)2* → Al(CH3)* + CH3*", "note": "Its lowest proposed path had no saddle. Any further barrier is the height of a pose on that path over the lowest one.", "rev-vdW-DF2": [-0.22, 0.0, 12.2, 12.2, 12.2], "r²SCAN+rVV10": [-0.26, 0.0, 12.2, 12.2, 12.2], "optB88-vdW": [-0.15, 0.0, 12.2, 12.2, 12.2], "RPBE": [-0.13, 0.0, 12.2, 12.2, 12.2], "log10_prefactor": 12.2}, {"step": "Al(CH3)* → Al* + CH3*", "rev-vdW-DF2": [0.32, 0.88, 2.7, 4.2, 5.3], "r²SCAN+rVV10": [0.33, 0.97, 1.7, 3.4, 4.7], "optB88-vdW": [0.43, 0.94, 2.0, 3.7, 4.9], "RPBE": [0.76, 1.21, -0.9, 2.9], "bonds_at_the_saddle": "Al–C 2.45 Å", "log10_prefactor": 12.0}, {"step": "CH3* + H* → CH4*", "times": "2", "rev-vdW-DF2": [0.2, 0.79, 5.4, 7.0, 8.2], "r²SCAN+rVV10": [0.37, 0.97, 3.5, 5.5, 6.8], "optB88-vdW": [0.04, 0.73, 6.1, 7.6, 8.7], "RPBE": [-0.13, 0.62, 7.3, 8.6, 9.5], "bonds_at_the_saddle": "C–H 1.55 Å", "log10_prefactor": 14.0}, {"step": "CH4* → CH4(g)", "times": "2", "rev-vdW-DF2": [0.2, 0.2, 11.3, 11.5, 11.6], "r²SCAN+rVV10": [0.25, 0.25, 10.7, 11.0, 11.2], "optB88-vdW": [0.22, 0.22, 11.0, 11.3, 11.4], "RPBE": [-0.13, 0.0, 13.0, 13.1, 13.1], "log10_prefactor": 13.2}]}]}, "competing_reactions": {"fastest_steps_of_each_reactant_and_ligand": {"Ru(C6H6)(chd)*": [{"step": "Ru(C6H6)(chd)* → Ru(cyclo[CCHCHCHCHCH])(chd)* + H*", "values": "as above"}, {"step": "Ru(C6H6)(chd)* → Ru(cyclo[CH2CHCHCHCHCH])(C6H6)* + H*", "rev-vdW-DF2": [-1.98, 0.62, 7.5, 8.4, 9.0], "r²SCAN+rVV10": [-2.37, 0.54, 8.3, 9.0, 9.6], "optB88-vdW": [-1.71, 0.59, 7.8, 8.6, 9.2], "RPBE": [-0.72, 0.54, 8.3, 9.0, 9.6], "bonds_at_the_saddle": "C–H 1.65 Å", "log10_prefactor": 13.8}, {"step": "Ru(C6H6)(chd)* → Ru(C6H6)(chd)(g)", "rev-vdW-DF2": [1.12, 1.12, 5.9, 7.9, 9.2], "r²SCAN+rVV10": [1.27, 1.27, 4.3, 6.5, 8.1], "optB88-vdW": [1.08, 1.08, 6.3, 8.1, 9.5], "RPBE": [-0.39, 0.0, 13.0, 13.1, 13.1], "log10_prefactor": 17.7}], "AlH(CH3)2*": [{"step": "AlH(CH3)2* → Al(CH3)2* + H*", "values": "as above"}, {"step": "AlH(CH3)2* → AlH(CH3)* + CH3*", "rev-vdW-DF2": [0.06, 12.1, 12.2, 12.3], "r²SCAN+rVV10": [-0.47, 0.07, 12.0, 12.1, 12.2], "optB88-vdW": [-0.32, 0.07, 12.0, 12.1, 12.2], "RPBE": [-0.29, 0.07, 12.0, 12.1, 12.2], "bonds_at_the_saddle": "Al–C 2.26 Å", "log10_prefactor": 12.8}, {"step": "AlH(CH3)2* → AlH(CH3)2(g)", "rev-vdW-DF2": [2.81, 2.81, -11.5, -6.5, -3.0], "r²SCAN+rVV10": [3.19, 3.19, -15.6, -9.9, -5.8], "optB88-vdW": [2.68, 2.68, -10.1, -5.4, -2.0], "RPBE": [1.97, 1.97, -2.6, 0.9, 3.3], "log10_prefactor": 18.2}], "chd*": [{"step": "chd* → cyclo[CH2CHCHCHCHCH]* + H*", "rev-vdW-DF2": [-0.49, 0.17, 11.7, 11.9, 12.0], "r²SCAN+rVV10": [-0.67, 0.0, 13.0, 13.1, 13.1], "optB88-vdW": [-0.38, 0.29, 10.4, 10.8, 11.0], "RPBE": [-0.34, 0.29, 10.4, 10.7, 11.0], "bonds_at_the_saddle": "C–H 1.46 Å", "log10_prefactor": 13.3}, {"step": "chd* → chd(g)", "rev-vdW-DF2": [2.12, 2.12, -4.4, -0.5, 2.1], "r²SCAN+rVV10": [2.31, 2.31, -6.4, -2.2, 0.7], "optB88-vdW": [2.0, 2.0, -3.1, 0.5, 3.0], "RPBE": [0.72, 0.72, 10.6, 11.8, 12.7], "log10_prefactor": 18.1}], "C6H6*": [{"step": "C6H6* → cyclo[CCHCHCHCHCH]* + H*", "rev-vdW-DF2": [0.11, 0.65, 8.1, 9.0, 9.6], "r²SCAN+rVV10": [0.06, 0.71, 7.5, 8.5, 9.2], "optB88-vdW": [0.19, 0.74, 7.2, 8.2, 9.0], "RPBE": [0.29, 0.85, 5.9, 7.2, 8.1], "bonds_at_the_saddle": "C–H 1.68 Å", "log10_prefactor": 14.7}, {"step": "C6H6* → C6H6(g)", "values": "as above"}], "CH3*": [{"step": "CH3* → CH2* + H*", "rev-vdW-DF2": [-0.27, 0.3, 10.8, 11.2, 11.5], "r²SCAN+rVV10": [-0.37, 0.31, 10.6, 11.1, 11.4], "optB88-vdW": [-0.24, 0.33, 10.4, 10.9, 11.2], "RPBE": [-0.24, 0.32, 10.6, 11.1, 11.4], "bonds_at_the_saddle": "C–H 1.59 Å", "log10_prefactor": 13.8}, {"step": "CH3* → CH3(g)", "rev-vdW-DF2": [2.2, 2.2, -6.2, -2.2, 0.5], "r²SCAN+rVV10": [2.17, 2.17, -5.8, -1.9, 0.8], "optB88-vdW": [2.08, 2.08, -4.8, -1.1, 1.5], "RPBE": [1.58, 1.58, 0.4, 3.2, 5.2], "log10_prefactor": 17.1}]}, "the_precursor_alone": {"about": "One dose and purge of the precursor on the clean face at 400 °C, in rev-vdW-DF2's simulation.", "gases_given_off_less_taken_up_per_nm2": {"H2(g)": 8.2, "Ru(C6H6)(chd)(g)": -2.6, "C6H6(g)": 2.2}, "left_on_each_nm2": {"CCHCHCC*": 3.5, "C*": 0.52, "Al*": 0.15}, "one_of_its_routes": "Ru(C6H6)(chd)(g) → Ru(s) + C6H6(g) + 6/5 CCHCHCC* + 14/5 H2(g)", "steps": [{"step": "Ru(C6H6)(chd)(g) → Ru(C6H6)(chd)*", "values": "as above"}, {"step": "Ru(C6H6)(chd)* → Ru(cyclo[CCHCHCHCHCH])(chd)* + H*", "values": "as above"}, {"step": "Ru(cyclo[CCHCHCHCHCH])(chd)* → Ru(chd)* + cyclo[CCHCHCHCHCH]*", "values": "as above"}, {"step": "Ru(chd)* → Ru(cyclo[CH2CHCHCHCHCH])* + H*", "values": "as above"}, {"step": "Ru(cyclo[CH2CHCHCHCHCH])* → Ru* + cyclo[CH2CHCHCHCHCH]*", "values": "as above"}, {"step": "cyclo[CH2CHCHCHCHCH]* → C6H6* + H*", "values": "as above"}, {"step": "C6H6* → C6H6(g)", "values": "as above"}, {"step": "cyclo[CCHCHCHCHCH]* → CHCHCHCHCHC*", "rev-vdW-DF2": [-0.06, 0.58, 7.5, 8.5, 9.2], "r²SCAN+rVV10": [-0.21, 0.48, 8.6, 9.4, 10.0], "optB88-vdW": [-0.02, 0.6, 7.2, 8.3, 9.0], "RPBE": [-0.17, 0.57, 7.6, 8.6, 9.3], "bonds_at_the_saddle": "C–C 2.13 Å", "log10_prefactor": 13.6}, {"step": "CHCHCHCHCHC* → CCHCHCHCHC* + H*", "rev-vdW-DF2": [-0.31, 0.43, 10.3, 10.9, 11.3], "r²SCAN+rVV10": [-0.45, 0.38, 10.9, 11.4, 11.8], "optB88-vdW": [-0.24, 0.51, 9.5, 10.3, 10.8], "RPBE": [-0.28, 0.45, 10.1, 10.7, 11.2], "bonds_at_the_saddle": "C–H 1.46 Å", "log10_prefactor": 14.7}, {"step": "CCHCHCHCHC* → CCHCHCCHC* + H*", "rev-vdW-DF2": [0.08, 0.74, 6.7, 7.9, 8.7], "r²SCAN+rVV10": [0.05, 0.84, 5.6, 7.0, 7.9], "optB88-vdW": [0.08, 0.69, 7.2, 8.3, 9.1], "RPBE": [0.22, 0.84, 5.6, 7.0, 7.9], "bonds_at_the_saddle": "C–H 1.59 Å", "log10_prefactor": 14.4}, {"step": "CCHCHCCHC* → CCHCHC* + CHC*", "rev-vdW-DF2": [-0.06, 1.15, 1.8, 3.9, 5.4], "r²SCAN+rVV10": [-0.1, 1.24, 0.9, 3.1, 4.7], "optB88-vdW": [-0.1, 1.12, 2.2, 4.2, 5.6], "RPBE": [-0.12, 1.07, 2.7, 4.6, 5.9], "bonds_at_the_saddle": "C–C 1.95 Å", "log10_prefactor": 14.0}, {"step": "CHC* → C2* + H*", "times": "3/5", "rev-vdW-DF2": [0.3, 1.2, 2.0, 4.0, 5.5], "r²SCAN+rVV10": [0.21, 1.2, 2.0, 4.0, 5.5], "optB88-vdW": [0.31, 1.24, 1.6, 3.7, 5.2], "RPBE": [0.38, 1.21, 2.0, 4.0, 5.5], "bonds_at_the_saddle": "C–H 1.50 Å", "log10_prefactor": 14.6}, {"step": "2 CHC* → CCHCHC*", "times": "1/5", "rev-vdW-DF2": [-0.33, 0.8, 4.9, 6.4, 7.4], "r²SCAN+rVV10": [-0.19, 0.92, 3.7, 5.3, 6.5], "optB88-vdW": [-0.37, 0.85, 4.4, 6.0, 7.1], "RPBE": [-0.55, 0.66, 6.4, 7.6, 8.4], "bonds_at_the_saddle": "C–C 2.16 Å", "log10_prefactor": 13.4}, {"step": "C2* → 2 C*", "times": "3/5", "rev-vdW-DF2": [-0.73, 1.11, 1.5, 3.5, 4.9], "r²SCAN+rVV10": [-0.88, 1.13, 3.4, 4.8], "optB88-vdW": [-0.63, 1.2, 0.5, 2.7, 4.2], "RPBE": [-0.8, 1.32, -0.7, 1.7, 3.4], "bonds_at_the_saddle": "C–C 1.94 Å", "log10_prefactor": 13.3}, {"step": "CCHCHC* + C* → CCHCHCC*", "times": "6/5", "rev-vdW-DF2": [0.14, 1.36, -2.0, 0.5, 2.3], "r²SCAN+rVV10": [0.25, 1.35, -1.9, 0.6, 2.4], "optB88-vdW": [0.09, 1.4, -2.5, 0.1, 2.0], "RPBE": [0.17, 1.45, -3.0, -0.3, 1.6], "bonds_at_the_saddle": "C–C 2.06 Å", "log10_prefactor": 12.5}, {"step": "2 H* → H2*, with no saddle by assumption", "times": "14/5", "note": "Many starts of H2* fell apart as they relaxed on the learned potential PET-MAD, so the simulation lets it split and rejoin with no saddle, beside any path that has one. DFT didn't test that.", "reaction_energy_eV": {"rev-vdW-DF2": 0.52, "r²SCAN+rVV10": 0.66, "optB88-vdW": 0.5, "RPBE": 0.49}}, {"step": "H2* → H2(g)", "times": "14/5", "values": "as above"}, {"step": "Ru* → Ru(s)", "values": "as above"}]}, "by_thermodynamics": {"about": "Each reactant's most favourable overall reaction by itself or with the film, whatever its rate, among the calculated solids and this network's gases, by rev-vdW-DF2's free energy at 300 °C.", "Ru(C6H6)(chd)": {"reaction": "Ru(C6H6)(chd)(g) → Ru(s) + 17/2 C(s) + 7/2 CH4(g)", "electronic energy, and free energy at 200, 300 and 400 °C with each gas at 1 bar, in eV": {"rev-vdW-DF2": [-5.39, -7.0, -7.3, -7.58], "r²SCAN+rVV10": [-5.57, -7.17, -7.47, -7.75], "optB88-vdW": [-5.54, -7.15, -7.45, -7.73], "RPBE": [-4.44, -6.05, -6.35, -6.63]}, "agreement": "The functionals agree on the sign at 300 °C, where they differ by up to 1.12 eV, or 16% of its mean size."}, "AlH(CH3)2": {"reaction": "2 RuAl(s) + AlH(CH3)2(g) → Ru2Al3(s) + 1/4 C(s) + 7/4 CH4(g)", "electronic energy, and free energy at 200, 300 and 400 °C with each gas at 1 bar, in eV": {"rev-vdW-DF2": [-2.38, -2.33, -2.35, -2.35], "r²SCAN+rVV10": [-2.65, -2.59, -2.61, -2.62], "optB88-vdW": [-2.22, -2.17, -2.18, -2.19], "RPBE": [-2.33, -2.28, -2.3, -2.3]}, "agreement": "The functionals agree on the sign at 300 °C, where they differ by up to 0.43 eV, or 18% of its mean size."}}, "decomposition_in_the_gas": {"method": "Single points in Gaussian bases in our DFT code, on PBE0-D3(BJ) structures, for the single steps that a search with the learned potential OrbMol-v2 found likeliest. Saddles have transition-state theory's rates, and bonds that break without one a ceiling, from rejoining at every collision. The rates are for 10 Pa of the vapour in 100 Pa of N2, and are forward ones alone, so less is lost where the products rejoin. Surfaces, chains and routes of several steps aren't counted, and can be far faster. Against 5 measured rates of silanes' and aluminium alkyls' eliminations at high pressure, the rates were off by a mean factor of 18.1 in ωB97M-V, 19.8 in PBE0-D3(BJ) and 86.0 in r²SCAN-D4. As free-energy barriers, in ωB97M-V, 8 differences between them of over 0.2 eV (0.68 on average) were 29% off, and 100% had the right sign. So ωB97M-V missed our pass mark (tenfold, with differences under 50% off and 85% right in sign). No transition metal's rate was checked, nor the slowing at low pressure. These rates aren't in the simulation.", "Ru(C6H6)(chd)": {"fastest_at_400_°C": "Ru(C6H6)(chd) → Ru(chd) + C6H6", "doubts": ["A cyclic diene can pass its hydrogens to the metal and on to another ligand, or lose them as H2, in several steps, which the total lacks.", "Some of these results are doubtful; see the notes after them."], "log10 of a ceiling on the calculated channels' forward rate per second at 200, 300 and 400 °C": {"ωB97M-V": [-14.0, -8.3, -4.3], "PBE0-D3(BJ)": [-14.0, -8.3, -4.3], "r²SCAN-D4": [-15.0, -9.1, -5.0], "ωB97M(2)": [-20.2, -13.4, -8.6], "CCSD(T)": [-17.6, -11.3, -6.8]}, "notes_on_the_results": {"doubts": ["ωB97M-V's energy of Ru(C6H6)(chd) → Ru(chd) + C6H6 is 33 kJ/mol below CCSD(T)'s 338 (both electronic), so the main value is unsure.", "The energy of Ru(C6H6)(chd) → Ru(chd) + C6H6 by ωB97M(2) lies 47 kJ/mol outside the other functionals' 305 to 314 (all electronic). Either side may be wrong."]}}, "AlH(CH3)2": {"fastest_at_400_°C": "AlH(CH3)2 → AlH(CH3) + CH3", "log10 of a ceiling on the calculated channels' forward rate per second at 200, 300 and 400 °C": {"ωB97M-V": [-20.9, -14.0, -9.5], "PBE0-D3(BJ)": [-19.9, -12.5, -7.8], "r²SCAN-D4": [-18.8, -11.5, -6.9], "ωB97M(2)": [-21.1, -13.9, -9.3], "CCSD(T)": [-20.2, -13.2, -8.7]}, "notes_on_the_results": {"doubts": ["The splitting of Al2H2(CH3)4 or Al3H3(CH3)6 isn't counted as decomposition. In ωB97M-V, under 0.1% of the formula units in 10 Pa are single AlH(CH3)2 at 100 °C, and 99.9% at 400 °C. The total lacks their reactions with each other, and the oligomers' own channels."]}}}}, "simulated_growth": {"about": "Simulated every 25 °C. Growth is the metal's atoms a nm² in the last cycle, and counts from 0.15. It's unlimited, as in chemical vapour deposition, if it's over 30 or if a dose of the precursor by itself still deposits over a quarter as much after 200 to 1,900 s of it, on the shared steps, which lack any traps or routes that this cycle's add. That deposit may then still be changing, by tenfold or more. What one reactant deposits otherwise is named at about that share, and etching is a net loss of the metal. Such rates assume an endless supply of gas. Self-limited growth needn't be saturated, since the cycle may clear the residues that stop a reactant by itself. A window is where growth is self-limited, the metal's share of the deposit is within 9 at.% of the film's, the precursor doesn't go on depositing with its residues, and no foreign solid is named. One is named only if it's favoured at the end of every dose (in unlimited growth, of the precursor's), among the elements and the incomplete set of compounds, nearly all binary, that were calculated. The face also has to hold over one atom a nm² of each of its foreign elements, even if only in whole ligands, so a solid may be favoured within a window too. Of several, the one that gains most for each of its atoms is named, though another may be more stable. All four functionals put every checked deposition from a halide, a carbonyl or RuO4 too far uphill, by about half of its enthalpy's mean size, so a lack of growth, or etching, may be false even where they agree.", "doubt": "The precursor's carbon has no sink in the model's main runs, so any that stays shuts the face, and limits the growth by assumption. A lack of deposition by the precursor alone, or a window's upper end, is therefore no sign that it's stable. In the other limit, if its carbon can also become graphite with no barrier, which may be too easy, the precursor alone first goes on depositing at 250 °C in rev-vdW-DF2. Only bare C atoms and chains become graphite, so any other fragments can jam the face, and delay that by over 100 K.", "rev-vdW-DF2": {"outcomes": {"50 to 650 °C": "no growth of RuAl, with solid C favoured"}, "°C": [100, 150, 200, 250, 300, 350, 400], "Ru in a cycle": [0, 0, 0, 0, 0, 0, 0], "Al in a cycle": [0, 0, 0, 0, 0, 0, 0], "Ru from the precursor alone, with no sink for its carbon": [0, 0.02, 0, 0, 0, 0, 0], "Ru from the precursor alone, if its residues can form solids, and its carbon graphite, with no barrier": [0, 0.02, 0, 3.4, 20, 670, 4600], "still_changing_in_the_last_cycle": "75 °C", "C left in broken ligands by its first dose": [9.6, 9.6, 15, 20, 20, 20, 18], "at_400_°C_where_the_cycles_give_no_growth": {"left_on_each_nm2": {"Al*": 9.9, "Al(CH3)*": 7.9, "CCHCHCHC*": 4.3, "CCHCHCHCC*": 0.34}}}, "r²SCAN+rVV10": {"outcomes": {"50 to 650 °C": "no growth of RuAl, with solid C favoured"}, "°C": [100, 150, 200, 250, 300, 350, 400], "Ru in a cycle": [0, 0, 0, 0, 0, 0, 0], "Al in a cycle": [0, 0.013, 0.0079, 0, 0, 0, 0], "Ru from the precursor alone, with no sink for its carbon": [0, 0.0062, 0.015, 0, 0, 0, 0], "Ru from the precursor alone, if its residues can form solids, and its carbon graphite, with no barrier": [0, 0.0062, 0.3, 2.5, 4.2, 220, 1700], "C left in broken ligands by its first dose": [9.6, 9.6, 11, 18, 20, 20, 20], "at_400_°C_where_the_cycles_give_no_growth": {"left_on_each_nm2": {"Al(CH3)*": 7.9, "Al*": 5.7, "CCHCHCHC*": 4.6, "CCHCHC*": 0.1}, "most_limiting_step": "The face is still slowly filling with C, of which the doses remove less than they bring."}}, "optB88-vdW": {"outcomes": {"50 to 625 °C": "no growth of RuAl, with solid C favoured", "650 °C": "no growth of RuAl, with solid C favoured; the co-reactant by itself, from the clean face, goes on depositing its own metal"}, "°C": [100, 150, 200, 250, 300, 350, 400], "Ru in a cycle": [0, 0, 0, 0, 0, 0, 0], "Al in a cycle": [0.005, 0, 0, 0, 0, 0, 0], "Ru from the precursor alone, with no sink for its carbon": [0, 0.02, 0, 0, 0, 0, 0], "Ru from the precursor alone, if its residues can form solids, and its carbon graphite, with no barrier": [0, 0.02, 0, 0, 4.4, 140, 2000], "still_changing_in_the_last_cycle": "100 and 600 to 650 °C", "C left in broken ligands by its first dose": [9.6, 9.6, 14, 20, 21, 21, 18], "at_400_°C_where_the_cycles_give_no_growth": {"left_on_each_nm2": {"Al*": 10, "Al(CH3)*": 7.9, "CCHCHCHC*": 4.2, "CCHCHCHCC*": 0.37}}}, "RPBE": {"outcomes": {"50 to 650 °C": "no growth of RuAl, with solid C favoured"}, "°C": [100, 150, 200, 250, 300, 350, 400], "Ru in a cycle": [0, 0, 0, 0, 0, 0, 0], "Al in a cycle": [0, 0, 0, 0, 0, 0, 0], "Ru from the precursor alone, with no sink for its carbon": [0, 0, 0, 0, 0, 0, 0], "Ru from the precursor alone, if its residues can form solids, and its carbon graphite, with no barrier": [0, 0, 0, 0, 0, 0, 0], "still_changing_in_the_last_cycle": "125 to 150 °C", "C left in broken ligands by its first dose": [0, 0, 0, 0, 0, 0, 0], "at_400_°C_where_the_cycles_give_no_growth": {"left_on_each_nm2": {"Al*": 13, "Al(CH3)*": 7.9, "CCHCHCHC*": 4.1}}}, "rev-vdW-DF2, if every adsorbate crowds every other": {"50 to 275 °C": "no growth of RuAl, with solid C favoured", "300 to 375 °C": "no growth of RuAl, with solid C favoured; the co-reactant by itself, from the clean face, goes on depositing its own metal", "400 to 525 °C": "the cycles deposit an excess of the co-reactant's metal, with solid C favoured; the co-reactant by itself, from the clean face, goes on depositing its own metal", "550 °C": "the equations couldn't be integrated", "575 to 650 °C": "the cycles deposit an excess of the co-reactant's metal, with solid C favoured; the co-reactant by itself, from the clean face, goes on depositing its own metal"}}, "one_simulated_cycle": {"about": "Cycle 100 of rev-vdW-DF2's simulation at 400 °C, on each nm². Only the largest amounts are given.", "doses": [{"dose": "Ru(C6H6)(chd)", "gases_given_off_less_taken_up": {}, "left_after_its_purge": {"Al*": 9.9, "Al(CH3)*": 7.9, "CCHCHCHC*": 4.3, "CCHCHCHCC*": 0.34, "CCHCHCC*": 0.072}, "change_in_solids": {}}, {"dose": "AlH(CH3)2", "gases_given_off_less_taken_up": {}, "left_after_its_purge": {"Al*": 9.9, "Al(CH3)*": 7.9, "CCHCHCHC*": 4.3, "CCHCHCHCC*": 0.34, "CCHCHCC*": 0.071}, "change_in_solids": {}}]}, "simulated_window_up_to_400_°C": {"rev-vdW-DF2": "none", "r²SCAN+rVV10": "none", "optB88-vdW": "none", "RPBE": "none", "agreement": "No functional has one.", "rev-vdW-DF2, if every adsorbate crowds every other": "none"}}